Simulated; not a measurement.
{"formula": "ZnMnCr4Se8", "space_group": "F-43m", "property": "band gap and magnetic moments under pressure", "method": {"name": "r²SCAN, from cells of slightly less and more volume with the shape and atoms relaxed, at 0 K", "program": "dft", "known_error": "In our tests of r²SCAN on nine mostly stiff crystals without moments, the gap's dE/d ln V was on average 1.0 eV from the measured one and its dE/dP 7 meV per GPa, though a soft crystal's error per GPa can be many times that, and those tests say nothing of a magnet's slopes."}, "notes": ["The remaining notes are on the crystal's structure and ground state.", "r²SCAN can choose the wrong magnetic order, or give one to a crystal that really has none."], "caution": "The crystal's structure or ground state is in some doubt; see the notes after the results.", "structure": {"cell": {"a": 10.598}, "sites": [["Zn", "4a", 0, 0, 0], ["Mn", "4c", 0.25, 0.25, 0.25], ["Cr", "16e", 0.6251, 0.6251, 0.6251], ["Se", "16e", 0.3857, 0.3857, 0.3857], ["Se", "16e", 0.8656, 0.8656, 0.8656]], "relaxed_in": "r²SCAN", "starting_structure": "a guess, made by putting other elements into another crystal's structure, and relaxing or resizing it with learned potentials"}, "values": {"gap_slope_with_pressure_meV_per_GPa": 16.0, "gap_slope_with_log_volume_eV": -1.23, "least_direct_gap_slope_with_log_volume_eV": -1.5, "log_moment_slope_with_log_volume": 0.36, "hydrostatic_bulk_modulus_GPa": 76.6}, "ground_state": {"method": "r²SCAN", "program": "dft", "energy_above_hull_meV_per_atom": 0, "band_gap_eV": 0.76, "magnetic_order": "ferromagnetic"}, "notes_on_the_results": {"notes": ["With 2% less and more volume (steps of 0.02 in ln V), and the shape and atoms relaxed, in the same magnetic order, the pressure changes by +1.60 and −1.46 GPa, which is a bulk modulus of 76.6 GPa.", "The r²SCAN gap changes by +24 meV when squeezed and by −25 meV when stretched, so dE/d ln V is −1.23 eV and dE/dP is 16.0 meV per GPa.", "The least direct gap changes by +30 meV when squeezed and by −30 meV when stretched, so its dE/d ln V is −1.50 eV and its dE/dP is 19.6 meV per GPa.", "The integral of the spin density's size, which is 1.37 μB per atom, changes by −0.70% when squeezed and by +0.72% when stretched, so d ln m/d ln V is 0.36. The net moment doesn't change.", "The remaining notes are on the crystal's structure and ground state.", "The gap depends on the magnetic order: on the k-points of the final runs in r²SCAN, an order with opposed spins at +9.5 meV per Mn or Cr atom has a gap about 0.4 eV wider than the given order's.", "Without a U, the gap in r²SCAN of a compound with moments on an open d shell can be several times too narrow."]}, "run_times": {"this_property": ["r²SCAN relaxation in a fixed cell, 3 runs (14 atoms, 5×5×5 k-mesh, spin-polarised): from 14 s (1 step) to 20 s (3 steps) on 16 vCPUs, summing to 52 s.", "r²SCAN single point with band energies, 3 runs (14 atoms, 5×5×5 k-mesh, bands at 11 k-points, spin-polarised): 42 to 45 s each on 4 vCPUs (AMD EPYC), summing to 2.2 min.", "Together these used 23 vCPU-minutes."]}}